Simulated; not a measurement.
{"formula": "CsYbBr3", "space_group": "Pm-3m", "property": "relaxed structure and formation energy", "method": {"name": "r²SCAN+rVV10", "program": "our DFT code", "known_error": "On compounds with a large volume per atom in our tests, it missed measured formation enthalpies by 0.06 eV per atom and volumes by 1.7% on average."}, "notes": ["The values with spin–orbit coupling rest on a further run, with no atom moved. All the others leave it out. In our tests on six compounds, our DFT code and VASP differed by 0.01 eV per atom on average in the coupling's effect on the formation energy.", "The hull is built from a list of measured and predicted phases of these elements, in the same method. Most of those were relaxed by a learned potential and then loosely by DFT, which in a few left the potential's cell as it was.", "The formation energy is relative to bcc Cs, fcc Yb and solid Br₂.", "r²SCAN binds trivalent Yb too weakly, by about 0.6 eV for each Yb atom beyond its usual error, and divalent YbCl₂ by 0.4, in our tests against measurement.", "With spin–orbit coupling a gap in r²SCAN+rVV10 is usually too narrow, so it needn't be nearer the real one than the gap without."], "caution": "Some of these results are doubtful; see the notes after them.", "values": {"formation_energy_eV_per_atom": -2.178, "energy_above_hull_meV_per_atom": 0, "cohesive_energy_eV_per_atom": 3.67, "band_gap_eV": 0.88, "gap_is_direct": true, "least_direct_gap_eV": 0.88, "density_g_per_cm3": 5.02, "volume_Å3_per_atom": 36.1, "magnetic_order": "none", "formation_energy_with_spin_orbit_eV_per_atom": -2.151, "band_gap_with_spin_orbit_eV": 0.35, "least_direct_gap_with_spin_orbit_eV": 0.35, "dimensions_of_bonding": 3, "is_polar": false, "nearest_neighbours_Å": {"Yb–Br": 2.83, "Cs–Br": 4.0}, "neighbours": {"Cs": "12 Br at 4.00 Å [CsBr₁₂ cuboctahedron]", "Yb": "6 Br at 2.83 Å [YbBr₆ octahedron]", "Br": "2 Yb at 2.83 Å (180° apart) and 4 Cs at 4.00 Å"}, "lowest_mixture_of_other_formulas": [{"formula": "Cs2YbBr4", "space_group": "I4/mmm", "share_of_atoms": 0.7, "formation_energy_eV_per_atom": -2.138, "structure_is_by_analogy": true}, {"formula": "YbBr2", "space_group": "P-3m1", "share_of_atoms": 0.3, "formation_energy_eV_per_atom": -2.183, "structure_is_by_analogy": true}], "energy_above_that_mixture_meV_per_atom": -27}, "structure": {"cell": {"a": 5.651}, "sites": [["Cs", "1a", 0, 0, 0], ["Yb", "1b", 0.5, 0.5, 0.5], ["Br", "3c", 0, 0.5, 0.5]], "relaxed_in": "r²SCAN+rVV10", "before_relaxation": {"source": "a calculated one from the Materials Project", "space_group": "Pm-3m", "cell": {"a": 5.737}, "sites": [["Cs", "1a", 0, 0, 0], ["Yb", "1b", 0.5, 0.5, 0.5], ["Br", "3c", 0, 0.5, 0.5]]}}, "notes_on_the_results": {"notes": ["A learned potential took the relaxation's first steps, and DFT finished it. Its relaxation looked for no distortion of lower symmetry, except any that an order of spins or orbitals brings. A separate calculation of its harmonic phonons, in the same method, gave an imaginary mode. That may mean that the crystal would distort at 0 K. These values are for the structure as given.", "Through its 6 Br, Yb shares corners with 6 Yb (Yb–Br–Yb 180°). That count leaves out Cs.", "Another structure of this formula, one built by analogy with a form of CsEuBr₃, in space group Pnma, lies 2 meV per atom below the crystal, which counts as a tie, and has nearly the same volume.", "The relaxed crystal is itself among the listed phases, one from the Materials Project, and the Materials Project or the COD lists a sample in its space group.", "No moments survive from a start with parallel spins.", "The band gap is direct, at Γ. r²SCAN puts ytterbium's filled 4f states too high, so the real gap may be much wider than r²SCAN's."]}, "run_times": {"relaxation_and_ground_state": ["Our DFT code, r²SCAN+rVV10 single point, 3 runs (5 atoms): from 5 s (5×5×5 k-mesh) to 7 s (256 k-points) on 4 vCPUs (AMD EPYC), summing to 19 s.", "Our DFT code, r²SCAN+rVV10 relaxation, 2 runs (5 atoms): 15 s (256 k-points, 2 steps) and 38 s (5×5×5 k-mesh, 8 steps) on 4 vCPUs (AMD EPYC).", "Our DFT code, r²SCAN+rVV10 single point with band energies, 2 runs (5 atoms, 128 k-points): 6 s (bands at 2 k-points) and 9 s (bands at 48 k-points) on 4 vCPUs (AMD EPYC).", "Our DFT code, r²SCAN+rVV10+SOC single point with band energies (5 atoms, 5×5×5 k-mesh, bands at 6 k-points): 31 s on 4 vCPUs (AMD EPYC).", "Our DFT code, r²SCAN+rVV10+SOC single point with band energies (5 atoms, 5×5×5 k-mesh, with a search for the band edges over many further k-points): 22 s on 16 vCPUs (AMD EPYC).", "Together these used 14 vCPU-minutes."]}}